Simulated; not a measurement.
{"material": "Cu(001) on YVO₄(100) (zircon structure)", "family": "metal films on oxides and halides", "design": {"metal": "Cu(001)", "substrate": "YVO4(100)"}, "interface": "Cu(001) on YVO₄(100) (zircon structure)", "metal_structure": "fcc", "model": "A clean film on a clean face, at 0 K. It is strained to a common cell with at least six of its atoms to a layer, and never to a smaller one or a multiple of that, even where the two lattices match, so it usually meets the face at many different sites. The work of adhesion is the work to part them, or twice the metal's surface energy if that is less. The contact angle follows from it by the Young–Dupré equation.", "method": "r²SCAN+rVV10 with PAW at 450 eV, in the DFT code. The learned potential PET-MAD searched for the face's reconstruction and the film's placing, and DFT relaxed the lowest that it found, with the ceramic's lower half held and the film's outer layers rigid. There is no dipole correction. Each material's crystal and surface energy, and an insulator's band edges, were calculated once beforehand, and aren't among this design's timed runs.", "check_against_measurements": {"summary": "The work of adhesion was compared with published wetting, mostly read at second hand (Harding 1970, Ogino 1973, Li 1992, Gladkikh 2015, and others). Nearly all is of liquid drops, whose works were divided by 0.78, the median ratio of the liquids' measured tensions to the calculated surface energies. On 46 pairs, changes were 0.73 J/m² off, against 0.84 for predicting none, but changes of substrate alone were no better than predicting none, and Fe, Co and Ni on silica came out about 1 J/m² too low. So the least change is supported only for a change of metal. A single contact angle, fitted to all pairs, does better, at 0.60. Pairs that reacted in the laboratory were left out, though some are allowed here, such as Ti on MgO. The angle was not scored, and the height and the barrier are unchecked. Three pairs that were found later, on Y₂O₃ and BaTiO₃, were missed by 0.4 to 0.6 J/m², and leave those figures nearly as they are. Only 16 of the listed crystals were compared, so the rest are unchecked, as are films of Sb, Bi and compounds.", "properties": {"work of adhesion": {"bar": "missed, with an error in a change of 0.73 J/m² where at most 0.45 was allowed, and 73% of signs right where 80% were needed", "least_change_taken_as_resolved": "0.8 J/m²"}}, "failed": {"a work of adhesion's change between two substrates": "an error in a change of 0.68 J/m², against a bar of 0.45 and 0.60 for predicting no change"}}, "known_limit": "The work to part is the strained film's, while the metal's surface energy is the unstrained one. The contact angle, the cap on the work of adhesion and any interface energy therefore mix the two, and may be biased where the strain changes the film's area by over 5%, as it does in this cell. The size of that bias wasn't calculated.", "warnings": ["A barrier below about 1 eV may be no barrier at all, since r²SCAN's Fermi level stops near its own conduction edge, which lies up to 0.8 eV below HSE06's.", "There is no Hubbard U, and no spin unless the metal is a magnet, so electrons that pass to the oxide's cations are poorly described."], "work_of_adhesion_J_per_m2": 0.83, "work_to_part_J_per_m2": 0.83, "work_to_part_before_sides_relax_J_per_m2": 0.95, "work_to_part_by_PET_MAD_J_per_m2": 0.57, "given_back_as_sides_relax_J_per_m2": {"film": 0.02, "ceramic": 0.11}, "contact_angle_degrees": 126, "metal_surface_energy_J_per_m2": 2.02, "ceramic_surface_energy_mean_of_both_faces_J_per_m2": 0.79, "first_layer_above_highest_ceramic_atom_angstrom": 1.81, "first_layer_to_nearest_ceramic_atom": {"Cu–O": {"least_angstrom": 1.93, "mean_angstrom": 2.68, "film_atoms": 15, "film_atoms_near_the_least": 5, "near_means_within_angstrom": 0.35}, "Cu–Y": {"least_angstrom": 3.23, "mean_angstrom": 3.74, "film_atoms": 15, "film_atoms_near_the_least": 6, "near_means_within_angstrom": 0.35}, "Cu–V": {"least_angstrom": 3.1, "mean_angstrom": 3.71, "film_atoms": 15, "film_atoms_near_the_least": 4, "near_means_within_angstrom": 0.35}}, "in_the_top_angstrom_of_a_cell_of_the_bare_face": "2 O", "area_angstrom2": 89.1, "film_principal_strains": [-0.0037, -0.0595], "angle_as_laid_between_film_shortest_in_plane_bond_and_face_shortest_repeat_degrees": 0.0, "k_mesh": [4, 2, 1], "electron_barrier_with_HSE06_edges_eV": 0.34, "ceramic_HSE06_gap_on_its_mesh_eV": 4.5, "barrier_range_over_the_middle_atoms_eV": 0.18, "barrier_definition": "The bulk's HSE06 conduction edge, lined up on the electrostatic potential at the slab's middle atoms, less the slab's r²SCAN+rVV10 Fermi level. The range is the span of those atoms' line-ups. That span is between single sites of a thin, relaxed slab, and isn't the mean's error. In 173 test designs the innermost atoms alone moved the mean by at most about 0.25 eV.", "bulk_HSE06_and_r2SCAN_edges_seconds_on_16_CPUs": 278, "crystals": ["YVO₄ is indexed in I41/amd, with a = 7.105 Å, c = 6.272 Å, as DFT relaxed it. It started from the Crystallography Open Database's entry 9009764, which PET-MAD relaxed first."], "structure_relaxed_by_PET_MAD": {"cell_angstrom": [[0.0, 7.105, 0.0], [-12.544, 0.0, 0.0], [0.0, 0.0, 28.064]], "elements": ["O", "O", "O", "O", "Y", "Y", "Y", "Y", "V", "V", "O", "O", "V", "V", "O", "O", "O", "O", "O", "O", "O", "O", "O", "O", "O", "O", "O", "O", "Y", "Y", "Y", "Y", "V", "V", "V", "V", "O", "O", "O", "O", "O", "O", "O", "O", "O", "O", "O", "O", "O", "O", "O", "O", "Y", "Y", "Y", "Y", "V", "V", "V", "V", "O", "O", "O", "O", "O", "O", "O", "O", "O", "O", "O", "O", "Cu", "Cu", "Cu", "Cu", "Cu", "Cu", "Cu", "Cu", "Cu", "Cu", "Cu", "Cu", "Cu", "Cu", "Cu", "Cu", "Cu", "Cu", "Cu", "Cu", "Cu", "Cu", "Cu", "Cu", "Cu", "Cu", "Cu", "Cu", "Cu", "Cu", "Cu", "Cu", "Cu", "Cu", "Cu", "Cu", "Cu", "Cu", "Cu", "Cu", "Cu", "Cu", "Cu", "Cu", "Cu", "Cu", "Cu", "Cu", "Cu", "Cu", "Cu", "Cu", "Cu", "Cu", "Cu", "Cu", "Cu", "Cu", "Cu", "Cu"], "positions_angstrom": [[-1.967, 0.005, 5.5], [-8.239, 0.005, 5.5], [-2.737, 3.553, 5.5], [-9.009, 3.553, 5.5], [-4.665, 3.552, 6.821], [-10.937, 3.552, 6.821], [-6.311, 0.001, 6.82], [-0.039, 0.001, 6.82], [-3.121, 0.001, 6.69], [-9.393, 0.001, 6.69], [-4.264, 5.805, 6.63], [-10.536, 5.805, 6.63], [-1.582, 3.554, 6.689], [-7.854, 3.554, 6.689], [-4.265, 1.301, 6.636], [-10.537, 1.301, 6.636], [-0.437, 2.254, 6.631], [-6.709, 2.254, 6.631], [-0.438, 4.854, 6.63], [-6.71, 4.854, 6.63], [-2.064, 7.101, 8.069], [-8.335, 7.101, 8.069], [-2.638, 3.553, 8.068], [-8.91, 3.553, 8.068], [-5.8, 7.104, 9.008], [-12.072, 7.104, 9.008], [-5.176, 3.552, 9.008], [-11.448, 3.552, 9.008], [-1.568, 0.0, 10.316], [-7.84, 0.0, 10.316], [-3.136, 3.552, 10.316], [-9.408, 3.552, 10.316], [-6.272, 3.552, 10.316], [0.0, 3.552, 10.316], [-4.704, 0.0, 10.316], [-10.976, 0.0, 10.316], [-1.09, 4.863, 10.316], [-7.362, 4.863, 10.316], [-3.614, 5.794, 10.316], [-9.886, 5.794, 10.316], [-1.09, 2.241, 10.316], [-7.362, 2.241, 10.316], [-3.614, 1.311, 10.316], [-9.886, 1.311, 10.316], [-5.165, 3.56, 11.645], [-11.461, 3.556, 11.664], [-5.805, -0.005, 11.645], [-12.07, -0.003, 11.656], [-2.633, 3.575, 12.633], [-8.943, 3.564, 12.614], [-2.032, 7.097, 12.638], [-8.341, 7.087, 12.572], [-4.719, 3.566, 13.822], [-10.986, 3.55, 13.842], [-6.266, 7.102, 13.812], [0.008, 7.108, 13.836], [-3.132, 7.125, 13.94], [-9.41, 7.102, 13.894], [-1.595, 3.559, 13.982], [-7.833, 3.542, 13.907], [-4.24, 1.319, 13.882], [-10.523, 1.307, 13.91], [-0.486, 2.252, 13.974], [-6.72, 2.242, 13.884], [-4.232, 5.81, 13.94], [-10.518, 5.786, 13.951], [-0.489, 4.871, 14.012], [-6.73, 4.862, 13.931], [-2.032, 0.075, 15.272], [-8.246, 0.015, 15.142], [-2.786, 3.546, 15.243], [-8.921, 3.494, 15.231], [-15.813, 9.705, 17.018], [-13.241, 9.696, 17.116], [-10.83, 9.824, 17.126], [-8.302, 9.807, 17.026], [-18.321, 9.758, 17.08], [-15.812, 7.324, 17.017], [-13.289, 7.318, 17.003], [-10.842, 7.454, 17.089], [-8.271, 7.425, 17.061], [-18.273, 7.394, 17.116], [-15.721, 12.06, 17.048], [-13.152, 12.051, 17.098], [-10.731, 12.195, 17.113], [-8.204, 12.161, 17.108], [-18.234, 12.129, 17.058], [-17.016, 10.93, 18.903], [-14.513, 10.901, 18.903], [-12.002, 10.945, 18.955], [-9.489, 10.972, 18.92], [-6.987, 10.949, 18.903], [-17.021, 8.568, 18.887], [-14.553, 8.533, 18.885], [-12.05, 8.565, 18.928], [-9.516, 8.603, 18.893], [-7.039, 8.589, 18.89], [-16.992, 6.191, 18.891], [-14.512, 6.162, 18.888], [-12.021, 6.218, 18.917], [-9.49, 6.242, 18.909], [-6.981, 6.217, 18.912], [-15.775, 9.758, 20.784], [-13.266, 9.758, 20.784], [-10.758, 9.758, 20.784], [-8.249, 9.758, 20.784], [-18.284, 9.758, 20.784], [-15.775, 7.39, 20.784], [-13.266, 7.39, 20.784], [-10.758, 7.39, 20.784], [-8.249, 7.39, 20.784], [-18.284, 7.39, 20.784], [-15.775, 12.126, 20.784], [-13.266, 12.126, 20.784], [-10.758, 12.126, 20.784], [-8.249, 12.126, 20.784], [-18.284, 12.126, 20.784], [-17.029, 10.942, 22.564], [-14.521, 10.942, 22.564], [-12.012, 10.942, 22.564], [-9.503, 10.942, 22.564], [-6.994, 10.942, 22.564], [-17.029, 8.574, 22.564], [-14.521, 8.574, 22.564], [-12.012, 8.574, 22.564], [-9.503, 8.574, 22.564], [-6.994, 8.574, 22.564], [-17.029, 6.206, 22.564], [-14.521, 6.206, 22.564], [-12.012, 6.206, 22.564], [-9.503, 6.206, 22.564], [-6.994, 6.206, 22.564]]}, "structure_relaxed_by_DFT": {"cell_angstrom": [[0.0, 7.105, 0.0], [-12.544, 0.0, 0.0], [0.0, 0.0, 28.064]], "elements": ["O", "O", "O", "O", "Y", "Y", "Y", "Y", "V", "V", "O", "O", "V", "V", "O", "O", "O", "O", "O", "O", "O", "O", "O", "O", "O", "O", "O", "O", "Y", "Y", "Y", "Y", "V", "V", "V", "V", "O", "O", "O", "O", "O", "O", "O", "O", "O", "O", "O", "O", "O", "O", "O", "O", "Y", "Y", "Y", "Y", "V", "V", "V", "V", "O", "O", "O", "O", "O", "O", "O", "O", "O", "O", "O", "O", "Cu", "Cu", "Cu", "Cu", "Cu", "Cu", "Cu", "Cu", "Cu", "Cu", "Cu", "Cu", "Cu", "Cu", "Cu", "Cu", "Cu", "Cu", "Cu", "Cu", "Cu", "Cu", "Cu", "Cu", "Cu", "Cu", "Cu", "Cu", "Cu", "Cu", "Cu", "Cu", "Cu", "Cu", "Cu", "Cu", "Cu", "Cu", "Cu", "Cu", "Cu", "Cu", "Cu", "Cu", "Cu", "Cu", "Cu", "Cu", "Cu", "Cu", "Cu", "Cu", "Cu", "Cu", "Cu", "Cu", "Cu", "Cu", "Cu", "Cu"], "positions_angstrom": [[-1.967, 0.005, 5.5], [-8.239, 0.005, 5.5], [-2.737, 3.553, 5.5], [-9.009, 3.553, 5.5], [-4.665, 3.552, 6.821], [-10.937, 3.552, 6.821], [-6.311, 0.001, 6.82], [-0.039, 0.001, 6.82], [-3.121, 0.001, 6.69], [-9.393, 0.001, 6.69], [-4.264, 5.805, 6.63], [-10.536, 5.805, 6.63], [-1.582, 3.554, 6.689], [-7.854, 3.554, 6.689], [-4.265, 1.301, 6.636], [-10.537, 1.301, 6.636], [-0.437, 2.254, 6.631], [-6.709, 2.254, 6.631], [-0.438, 4.854, 6.63], [-6.71, 4.854, 6.63], [-2.064, 7.101, 8.069], [-8.335, 7.101, 8.069], [-2.638, 3.553, 8.068], [-8.91, 3.553, 8.068], [-5.8, 7.104, 9.008], [-12.072, 7.104, 9.008], [-5.176, 3.552, 9.008], [-11.448, 3.552, 9.008], [-1.568, 0.0, 10.316], [-7.84, 0.0, 10.316], [-3.136, 3.552, 10.316], [-9.408, 3.552, 10.316], [-6.272, 3.552, 10.316], [0.0, 3.552, 10.316], [-4.704, 0.0, 10.316], [-10.976, 0.0, 10.316], [-1.09, 4.863, 10.316], [-7.362, 4.863, 10.316], [-3.614, 5.794, 10.316], [-9.886, 5.794, 10.316], [-1.09, 2.241, 10.316], [-7.362, 2.241, 10.316], [-3.614, 1.311, 10.316], [-9.886, 1.311, 10.316], [-5.173, 3.559, 11.632], [-11.466, 3.557, 11.65], [-5.798, -0.007, 11.634], [-12.063, -0.002, 11.642], [-2.655, 3.576, 12.58], [-8.96, 3.565, 12.571], [-2.016, 7.1, 12.584], [-8.324, 7.093, 12.524], [-4.721, 3.564, 13.837], [-10.992, 3.553, 13.863], [-6.271, 7.104, 13.831], [-0.001, 7.115, 13.852], [-3.132, 7.127, 13.885], [-9.413, 7.104, 13.838], [-1.603, 3.563, 13.926], [-7.84, 3.546, 13.864], [-4.242, 1.326, 13.846], [-10.526, 1.315, 13.885], [-0.486, 2.256, 13.932], [-6.728, 2.238, 13.85], [-4.23, 5.805, 13.911], [-10.522, 5.786, 13.914], [-0.495, 4.879, 13.98], [-6.731, 4.864, 13.901], [-2.047, 0.081, 15.223], [-8.269, 0.01, 15.096], [-2.773, 3.548, 15.202], [-8.913, 3.511, 15.196], [-15.812, 9.726, 16.965], [-13.228, 9.765, 17.064], [-10.816, 9.752, 17.079], [-8.29, 9.789, 16.978], [-18.309, 9.757, 17.038], [-15.814, 7.347, 16.974], [-13.28, 7.391, 16.984], [-10.834, 7.384, 17.054], [-8.257, 7.408, 17.009], [-18.272, 7.393, 17.074], [-15.74, 12.084, 17.017], [-13.159, 12.126, 17.05], [-10.742, 12.123, 17.068], [-8.203, 12.147, 17.061], [-18.236, 12.131, 17.038], [-17.016, 10.93, 18.859], [-14.51, 10.936, 18.852], [-12.0, 10.94, 18.894], [-9.492, 10.944, 18.872], [-6.988, 10.945, 18.856], [-17.015, 8.571, 18.842], [-14.547, 8.57, 18.832], [-12.049, 8.562, 18.878], [-9.512, 8.576, 18.843], [-7.033, 8.585, 18.842], [-16.992, 6.195, 18.853], [-14.51, 6.195, 18.841], [-12.016, 6.211, 18.882], [-9.494, 6.211, 18.854], [-6.984, 6.213, 18.868], [-15.774, 9.757, 20.728], [-13.265, 9.757, 20.728], [-10.756, 9.757, 20.728], [-8.247, 9.757, 20.728], [-18.282, 9.757, 20.728], [-15.774, 7.388, 20.728], [-13.265, 7.388, 20.728], [-10.756, 7.388, 20.728], [-8.247, 7.388, 20.728], [-18.282, 7.388, 20.728], [-15.774, 12.125, 20.728], [-13.265, 12.125, 20.728], [-10.756, 12.125, 20.728], [-8.247, 12.125, 20.728], [-18.282, 12.125, 20.728], [-17.028, 10.941, 22.508], [-14.519, 10.941, 22.508], [-12.01, 10.941, 22.508], [-9.502, 10.941, 22.508], [-6.993, 10.941, 22.508], [-17.028, 8.572, 22.508], [-14.519, 8.572, 22.508], [-12.01, 8.572, 22.508], [-9.502, 8.572, 22.508], [-6.993, 8.572, 22.508], [-17.028, 6.204, 22.508], [-14.519, 6.204, 22.508], [-12.01, 6.204, 22.508], [-9.502, 6.204, 22.508], [-6.993, 6.204, 22.508]]}, "run_times": ["search of a film's placings with PET-MAD (132 atoms): 81 s on 16 vCPUs (AMD EPYC).", "r²SCAN+rVV10 relaxation of a slab, 5 runs (60 to 132 atoms): 47 to 703 s each on 16 vCPUs (AMD EPYC, Intel Xeon).", "r²SCAN+rVV10 levels of a slab (132 atoms): 260 s on 16 vCPUs (Intel Xeon)."]}